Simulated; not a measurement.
{"formula": "Fe3Ni3Pt2", "space_group": "Pmmm", "property": "relaxed structure and formation energy", "method": {"name": "r²SCAN", "program": "dft", "known_error": "On magnetic metals in our tests, it missed measured formation enthalpies by 0.08 eV per atom and volumes by 2% on average. Its competing phases and elements may have used one too. Put on one zero, their energies agreed within 0.13 meV per atom in nine of ten, but about one magnetic run in fifty ended in another state."}, "notes": ["A learned potential took the relaxation's first steps, and DFT finished it. No distortion of lower symmetry was looked for, except any that an order of spins or orbitals brings, so the crystal may be unstable against one.", "The values with spin–orbit coupling rest on a further run, with no atom moved and the spins started along c. All the others leave it out.", "The hull is built from a list of measured and predicted phases of these elements, in the same method. Most of those were relaxed by a learned potential and then loosely by DFT, which in a few left the potential's cell as it was.", "In our tests the cohesive energies of 22 transition metals missed by 0.4 eV per atom on average, and a compound carries its elements' errors in proportion.", "The states at the Fermi level are averaged over about 0.1 eV.", "A label such as Fe1 counts that element's sites, in the structure's order.", "The formation energy is relative to ferromagnetic bcc Fe, ferromagnetic fcc Ni and fcc Pt.", "r²SCAN puts the magnetic metals Cr, Fe and Co too low in energy beside many of their compounds, so one that has been made can seem unstable, most of all where that element is among its competing phases. In our tests, the formation energies of CoSb, Co₂P, Zr₂Co, HfCo₂, FeGe, FeSi and Cr₃Si lay about 0.1 to 0.2 eV per atom above measured ones, but those of Pt's alloys with Cr or Fe (CrPt₃, FePt, FePt₃ and Fe₃Pt) lay about as far below.", "r²SCAN can give a metal moments that are too large, or that the real one lacks, and can choose the wrong order."], "values": {"formation_energy_eV_per_atom": -0.243, "energy_above_hull_meV_per_atom": 2, "cohesive_energy_eV_per_atom": 5.16, "band_gap_eV": 0.0, "states_at_fermi_level_per_eV_per_atom": 0.54, "unenhanced_sommerfeld_coefficient_mJ_per_K2_per_mol_of_atoms": 1.27, "density_g_per_cm3": 12.25, "volume_Å3_per_atom": 12.44, "magnetic_order": "ferromagnetic", "kind_of_order_is_decided_in_this_method": true, "net_moment_μB_per_formula_unit": 12.4, "formation_energy_with_spin_orbit_eV_per_atom": -0.239, "band_gap_with_spin_orbit_eV": 0.0, "states_at_fermi_level_with_spin_orbit_per_eV_per_atom": 0.54, "dimensions_of_bonding": 3, "is_polar": false, "nearest_neighbours_Å": {"Fe–Ni": 2.57, "Ni–Ni": 2.58, "Ni–Pt": 2.59, "Fe–Fe": 2.6}, "neighbours": {"Fe1": "4 Fe at 2.60 Å, 4 Pt at 2.62 Å and 4 Ni at 2.63 Å [cuboctahedron]", "Fe2": "8 Ni (4 at 2.57 and 4 at 2.60 Å) and 4 Pt at 2.59 Å [cuboctahedron]", "Fe3": "4 Fe at 2.60 Å, 4 Pt at 2.61 Å and 4 Ni at 2.63 Å [cuboctahedron]", "Ni1": "4 Ni at 2.58 Å, 4 Pt at 2.59 Å and 4 Fe at 2.60 Å [cuboctahedron]", "Ni2": "6 Fe (2 at 2.57 and 4 at 2.63 Å), 2 Ni at 2.58 Å and 4 Pt at 2.60 Å [cuboctahedron]", "Pt": "6 Ni (2 at 2.59 and 4 at 2.60 Å) and 6 Fe (2 at 2.59, 2 at 2.61 and 2 at 2.62 Å) [cuboctahedron]"}, "shortest_distances_of_other_pairs_Å": {"Pt–Pt": 3.65}, "lowest_mixture_of_other_formulas": [{"formula": "FeNi2Pt", "space_group": "P4/mmm", "share_of_atoms": 0.5, "formation_energy_eV_per_atom": -0.242, "structure_is_from": "Alexandria"}, {"formula": "Fe2NiPt", "space_group": "P4/mmm", "share_of_atoms": 0.5, "formation_energy_eV_per_atom": -0.246, "structure_is_from": "Alexandria"}], "energy_above_that_mixture_meV_per_atom": 2}, "structure": {"cell": {"a": 3.665, "b": 3.678, "c": 7.381}, "sites": [["Fe", "1a", 0, 0, 0], ["Fe", "1c", 0, 0, 0.5], ["Fe", "1f", 0.5, 0.5, 0], ["Ni", "1h", 0.5, 0.5, 0.5], ["Ni", "2s", 0.5, 0, 0.2553], ["Pt", "2r", 0, 0.5, 0.2527]], "relaxed_in": "r²SCAN", "before_relaxation": {"source": "a calculated one from the Alexandria database", "space_group": "Pmmm", "cell": {"a": 3.683, "b": 3.7, "c": 7.433}, "sites": [["Fe", "1a", 0, 0, 0], ["Fe", "1c", 0, 0, 0.5], ["Fe", "1f", 0.5, 0.5, 0], ["Ni", "1h", 0.5, 0.5, 0.5], ["Ni", "2s", 0.5, 0, 0.2534], ["Pt", "2r", 0, 0.5, 0.251]]}}, "run_times": {"relaxation_and_ground_state": ["The learned potential PET-OMat, first guess at the structure, which DFT may not use (8 atoms): 11 s on 4 vCPUs (AMD EPYC).", "r²SCAN single point, 9 runs (8 atoms): from 14 s (448 k-points, light settings) to 23 s (486 k-points, spin-polarised, light settings) on 4 vCPUs (AMD EPYC), summing to 3.0 min.", "r²SCAN single point, 13 runs (spin-polarised): from 17 s (16 atoms, 224 k-points, light settings) to 52 s (16 atoms, 448 k-points) on 16 vCPUs (AMD EPYC), summing to 6.5 min.", "r²SCAN relaxation, 4 runs (spin-polarised): from 16 s (8 atoms, 392 k-points, 5 steps) to 51 s (16 atoms, 192 k-points, 6 steps) on 16 vCPUs (AMD EPYC), summing to 2.2 min.", "r²SCAN single point (8 atoms, 448 k-points, spin-polarised, light settings): 74 s on 4 vCPUs (AMD EPYC).", "r²SCAN single point with band energies (8 atoms, 900 k-points, bands at 373 k-points, spin-polarised): 29 s on 16 vCPUs (AMD EPYC).", "r²SCAN single point with density of states (8 atoms, 216 k-points, 1,728-point k-mesh for the density of states, spin-polarised): 17 s on 16 vCPUs (AMD EPYC).", "r²SCAN+SOC single point with density of states (8 atoms, 216 k-points, 1,728-point k-mesh for the density of states): 2.9 min on 16 vCPUs (AMD EPYC).", "Together these used 3.6 vCPU-hours."]}}